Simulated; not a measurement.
{"formula": "RbInSnBr6", "space_group": "P312", "property": "electric field gradients and quadrupole couplings", "method": {"name": "r²SCAN+rVV10", "program": "dft", "known_error": "In our tests on 74 crystals, 83 quadrupole couplings of various elements lay typically 10% from the measured ones, and within 25% four times in five, though small ones can be far off."}, "notes": ["The gradients are for atoms at rest. Vzz is the tensor's principal value of largest size. A coupling is the size of eQVzz/h, for the isotope's tabulated quadrupole moment Q (Stone, IAEA, INDC(NDS)-0833, 2021).", "Spin–orbit coupling is left out, which can move the gradients at and beside In and Sn. In our tests it moved some heavy elements' by next to nothing, and Bi's in Bi₂Se₃ by over half.", "The remaining notes are on the crystal's structure and ground state.", "The gap of a halide in r²SCAN+rVV10 is typically 25 to 35% too narrow, by our tests."], "caution": "Some of these results are doubtful; see the notes after them.", "values": {"sites": {"Rb": {"Vzz_1e21_V_per_m2": -0.75, "asymmetry": 0.0, "isotope": "87Rb", "quadrupole_coupling_size_MHz": 2.41, "highest_NQR_line_MHz": 1.2}, "In": {"Vzz_1e21_V_per_m2": -0.55, "asymmetry": 0.0, "isotope": "115In", "quadrupole_coupling_size_MHz": 10.2, "highest_NQR_line_MHz": 1.7}, "Sn": {"Vzz_1e21_V_per_m2": 1.41, "asymmetry": 0.0}, "Br": {"Vzz_1e21_V_per_m2": 21.2, "asymmetry": 0.87, "Vzz_axis": "towards a neighbouring In", "isotope": "79Br", "quadrupole_coupling_size_MHz": 158, "highest_NQR_line_MHz": 88.5}}}, "structure": {"cell": {"a": 7.408, "c": 7.058}, "sites": [["Rb", "1a", 0, 0, 0], ["In", "1d", "1/3", "2/3", 0.5], ["Sn", "1f", "2/3", "1/3", 0.5], ["Br", "6l", 0.029, 0.3857, 0.2743]], "relaxed_in": "r²SCAN+rVV10", "starting_structure": "a calculated one from the Alexandria database"}, "ground_state": {"method": "r²SCAN+rVV10", "program": "dft", "energy_above_hull_meV_per_atom": 53, "magnetic_order": "none"}, "notes_on_the_results": {"notes": ["By Löwdin's projections, Br's p orbital along the axis of Vzz holds 1.67 electrons, and the two across it 1.87 each on average. These counts move charge from anions to cations, so they compare only between sites with like neighbours, and to about 0.03 electron. In our tests an imbalance of under 0.2 electron followed the gradient poorly.", "Where the asymmetry is near 1, Vzz's sign and axis say little."]}, "run_times": {"this_property": ["r²SCAN+rVV10 single point with electric field gradients (9 atoms, 150 k-points): 34 s on 4 vCPUs (Intel Xeon).", "r²SCAN+rVV10 single point (9 atoms, 150 k-points): 37 s on 4 vCPUs (Intel Xeon).", "Together these used 4.7 vCPU-minutes."]}}